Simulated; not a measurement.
{"formula": "NiAu2ScO6", "space_group": "C2/c", "property": "orbital make-up of the electronic states", "method": {"name": "r²SCAN+U (U = 2.4 eV on Ni), with Löwdin's projections of the states", "program": "our DFT code", "known_error": "In our tests on eleven compounds of Cr to Ni, VASP's U, which acts on other orbitals than our DFT code's, gave the d states 1 to 9 points more of the valence edge, in one made the lowest empty state another band's, and moved the d states' centre up by up to 0.4 eV and the anion's p down by up to 0.6 in the five where those were compared, while another choice of orbitals often changes a share by 10 to 60% of itself."}, "notes": ["Our DFT code projects the states on free atoms' orbitals, made orthogonal by Löwdin's method, and our own script averages over energy, so counts and shares are approximate.", "A shell's centre is the mean energy of the middle 80% of its filled states, over all its element's atoms, and its marks are the means around their 10% and 90% points. Its count includes its share of the bonds, so a formally empty shell has one too.", "What a shell has below the lowest energy that is counted, as in the 2s bands of N, O and F, is left out, so its count can be short.", "Energies are from the Fermi level, and states are counted down to −12 eV. A shell may have gaps between its marks, so its centre is a mean and needn't be a level. Weight in a distant band can pull a mark far out, and the centre too.", "The U lowers the filled states of the shell that it acts on and raises the empty ones, so these figures depend on its size.", "Densities of states are of both spins, and are converged to about 5%, except beside narrow peaks and in dips. Those at the Fermi level are averaged over about 0.1 eV, so beside a steep edge they take in its tail.", "The rest of the states lies in shells that aren't named, such as most elements' outer s, or in no orbital, as between the atoms. Most metals' empty p shells aren't projected on, so their neighbours' counts and shares take in part of that weight.", "The d shell of Sc is wide enough to take in part of the neighbours' states, so its weight in the filled states and at the Fermi level can be too high.", "These states are calculated without spin–orbit coupling, which would split Au 5d.", "The remaining notes are on the crystal's structure and ground state.", "r²SCAN+U can choose the wrong magnetic order, or give one to a crystal that really has none."], "caution": "The crystal's structure or ground state is in some doubt; see the notes after the results.", "values": {"filled_shells": {"Ni 3d": {"electrons_per_atom": 8.1, "centre_eV": -3.26, "lower_mark_eV": -5.4, "upper_mark_eV": -1.3}, "Au 5d": {"electrons_per_atom": 8.7, "centre_eV": -4.27, "lower_mark_eV": -6.8, "upper_mark_eV": -1.3}, "Sc 3d": {"electrons_per_atom": 1.1, "centre_eV": -3.36, "lower_mark_eV": -6.2, "upper_mark_eV": -1.2}, "O 2p": {"electrons_per_atom": 4.9, "centre_eV": -3.13, "lower_mark_eV": -6.4, "upper_mark_eV": -0.8}}, "states_at_the_fermi_level_per_eV_per_atom": 0.29, "mean_states_per_eV_per_atom_in_ranges_from_the_fermi_level": {"−1.5 to 0 eV": 0.73, "−0.3 to 0 eV": 0.28, "0 to 0.3 eV": 0.26, "0 to 1.5 eV": 0.075}, "shares_at_the_fermi_level_percent": {"O 2p": 71, "Au 5d": 16, "Ni 3d": 10, "Sc 3d": 1, "the rest": 3}, "states_at_the_fermi_level_per_eV_per_atom_of_its_element": {"Ni 3d": 0.28, "Au 5d": 0.23, "Sc 3d": 0.022, "O 2p": 0.34}}, "structure": {"cell": {"a": 12.358, "b": 7.378, "c": 5.764, "beta": 108.94}, "sites": [["Ni", "4e", 0, 0.2082, 0.25], ["Au", "8f", 0.2457, 0.1405, 0.7379], ["Sc", "4e", 0, 0.6268, 0.25], ["O", "8f", 0.0807, 0.1924, 0.5984], ["O", "8f", 0.0878, 0.4105, 0.1395], ["O", "8f", 0.1884, 0.111, 0.2136]], "relaxed_in": "r²SCAN+U (U = 2.4 eV on Ni)", "starting_structure": "a calculated one from the Alexandria database"}, "ground_state": {"method": "r²SCAN+U", "program": "our DFT code", "energy_above_hull_meV_per_atom": 161, "magnetic_order": "ferromagnetic"}, "notes_on_the_results": {"notes": ["Within 1.5 eV of the Fermi level the density of states, per eV and atom and averaged over about 0.1 eV, is highest (1.19) at −1.35 eV. Unaveraged, it is under 0.002, as in a gap or a very light band, from about +0.42 to +1.32 eV.", "The remaining notes are on the crystal's structure and ground state.", "The electrons with a U may settle in several states, and this is the lowest that a search found in this cell.", "The crystal comes out as a metal with its U, which suits insulators: a U favours moments, and an order of charges or orbitals that would open a gap can be missed."]}, "run_times": {"this_property": ["Our DFT code, r²SCAN+U single point with density of states (20 atoms, 252 k-points, 1,452-point k-mesh for the density of states, spin-polarised): 5.3 min on 16 vCPUs (AMD EPYC)."]}}